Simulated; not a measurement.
{"formula": "I", "space_group": "Cmce", "property": "relaxed structure and ground state", "method": {"name": "revPBE+D3", "program": "dft", "in_general": "The crystal is relaxed with density functional theory in a plane-wave PAW code, using revPBE+D3, with spin. That is revPBE, a GGA functional, with the D3(BJ) correction for dispersion forces. DFT starts from a learned potential's guess (PET-MAD or PET-OMat) where that lies near the starting structure, and from the starting structure too where the guess goes far. A few collinear magnetic orders are tried wherever a moment survives, and the relaxation keeps the starting symmetry unless such an order lowers it. All this is at 0 K, for perfectly ordered crystals, without zero-point energy, spin–orbit coupling or a Hubbard U.", "caveats": ["Spin–orbit coupling, which is left out, may narrow this gap. In our tests on 207 iodides, pooled over methods from PBE and r²SCAN to hybrids and G₀W₀, it took 0.2 eV off the gap in the median, and up to 0.5."]}, "values": {"volume_Å3_per_atom": 38.6, "density_g_per_cm3": 5.46, "formation_energy_eV_per_atom": 0.0, "band_gap_eV": 0.84, "least_direct_gap_eV": 1.17, "magnetic_order": "none"}, "structure": {"cell": {"a": 7.148, "b": 4.482, "c": 9.638}, "sites": [["I", "8f", 0, 0.1704, 0.1223]], "relaxed_in": "revPBE+D3", "starting_structure": "a measured one from the Crystallography Open Database", "before_relaxation": {"space_group": "Cmce", "cell": {"a": 7.255, "b": 4.795, "c": 9.78}, "sites": [["I", "8f", 0, 0.15, 0.117]]}}, "measured": ["Measured at an unlisted temperature: a = 7.255 Å, b = 4.795 Å and c = 9.780 Å (Harris et al., Journal of the American Chemical Society, 1928; COD 1010091). Cells that old were often given in kX units, and so may be 0.2% too short. The relaxed volume is 9.2% smaller. In the measured cell, the relaxed fractional coordinates put every atom within 0.12 Å of its measured place."], "notes_on_the_results": {"notes": ["Relaxed I: space group Cmce, 4 atoms in the primitive cell, 38.60 Å³ per atom, 5.46 g/cm³", "Neighbours: I has 3 I (1 at 2.81 and 2 at 3.33 Å).", "The strongest bonds, judged by their lengths, form layers, and the shortest contact between those is I–I at 4.22 Å.", "Formation energy: 0.000 eV per atom, from solid I₂ (space group Cmce).", "Magnetism: no moments survive from a start with parallel spins.", "Band gap (revPBE+D3): 0.84 eV, indirect, from the zone-boundary point k = (0.5, 0.5, 0.5) to a point near k = (0.97, 0.12, 0.04). The least direct gap is 1.17 eV, at a point near k = (0, 0.1, 0). Spin–orbit coupling, which is left out, may narrow this gap. In our tests on 207 iodides, pooled over methods from PBE and r²SCAN to hybrids and G₀W₀, it took 0.2 eV off the gap in the median, and up to 0.5. Here k is in the reciprocal axes of the conventional cell."]}, "run_times": {"this_calculation": ["revPBE+D3 single point (4 atoms, 75 k-points, spin-polarised): 10 s on 4 vCPUs (Intel Xeon).", "revPBE+D3 relaxation, 3 runs (4 atoms): from 17 s (75 k-points, 10 steps) to 1.7 min (300 k-points, 8 steps) on 4 vCPUs (Intel Xeon), summing to 2.4 min.", "revPBE+D3 single point with band energies, 4 runs (4 atoms, 180 k-points): from 4 s (bands at 20 k-points) to 19 s (bands at 161 k-points) on 4 vCPUs, summing to 39 s.", "s-dftd3, D3 dispersion energies at several volumes (4 atoms): 1 s on 4 vCPUs (AMD EPYC).", "Together these used 13 vCPU-minutes."]}}